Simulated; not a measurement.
{"material": "amorphous Pr₂Zr₂O₇ on GaN", "family": "amorphous insulators on GaN and silicon carbide", "design": {"channel": "GaN", "host": "Zr", "guest": "Pr", "share": 0.5, "nitrogen": 0}, "what": "one periodic stack of amorphous Pr₂Zr₂O₇ and GaN(0001), with two interfaces", "formula": "Ga120Pr18Zr18H18N120O72", "method": "Quenched from the melt with the learned potential PET-MAD, and partly relaxed in r²SCAN (our DFT code) with the channel's inner planes held. The barriers use this stack's line-up, HSE06 edges for the channel, and dielectric-dependent PBE0 edges for the vibrating glass. The channel is two mirrored halves, whose backs are capped with hydrogen and face each other across a gap.", "check_against_measurements": {"summary": "Barriers for holes were compared with 18 photoemission values from three groups, mostly of simple oxides on GaN. A change of insulator within one group's values was 0.63 eV off, against 1.03 eV for predicting no change, but among the metal oxides alone it was hardly better than predicting no change. Barriers for electrons failed the same check (1.6 eV off, no better than no change), and oxynitrides, the interface's own dipole and the other properties are unchecked.", "properties": {"barrier for holes": {"bar": "missed, with an error in a change of 0.63 eV, where 0.5 was allowed and predicting no change gives 1.03", "least_change_taken_as_resolved": "0.65 eV"}}, "failed": {"barrier for electrons": "an error in a change of 1.63 eV, against a bar of 0.50 and 1.60 for predicting no change"}}, "known_limit": "Against 12 measured cases on GaN and SiC, ten of this method's conduction edges were within about 0.8 eV, as often high as low. MgO's was about 3 eV too low, and that of an oxide of Al and Ti 1.5 eV too high. So a change in the barrier for electrons between insulators was no better than predicting none. Where our DFT code holds a lanthanide's 4f shell in the core, it uses pslibrary's PAW files with an added f projector. That projector was set by agreement with VASP, so a repeat in VASP isn't wholly independent.", "caveats": ["The learned potential treated Pr as La. DFT has Pr with its 4f shell in the core, so the edges leave out any 4f levels.", "By our own rule, a cell is partly crystallised if its cations' strongest Bragg peak is over half a perfect crystal's. Glassy ones have 0.15 to 0.4 of it, and some lie between.", "The hybrid's gaps of these glasses can miss those of real films by about 2 eV either way. Silica's is 9.9 eV against a measured 8.9 (Afanas'ev and Stesmans, 2000), and MgO's barriers on GaN are 2.3 eV for holes and 0.1 for electrons, against a measured 1.2 and 2.8 (Supardan and colleagues, 2019)."], "against_photoemission": "This very pair wasn't compared. In the check's ZrO₂ on GaN, the insulator's conduction edge over the channel's valence edge is 0.32 eV below one group's measured value, and the barrier for holes is 0.75 eV above one group's measured value. This design may miss by another amount.", "quench_ps": 13.8, "partly_crystallised": false, "strongest_bragg_peak_of_the_cations": 0.293, "barriers_ev": {"electrons": 1.804, "holes": 0.6}, "r2scan_gap_at_one_k_point_ev": 2.246, "largest_force_left_ev_angstrom": 0.049, "structure_from_learned_potential": {"lattice_angstrom": [[9.567, 5.524, 0.0], [-9.567, 5.524, 0.0], [0.0, 0.0, 45.991]], "sites_fractional": [["Ga", 0.003, 0.5049, 0.6125], ["Ga", 0.171, 0.8418, 0.6132], ["Ga", 0.0035, 0.0014, 0.6138], ["Ga", 0.1658, 0.3314, 0.6012], ["Ga", 0.3349, 0.6685, 0.6007], ["Ga", 0.3404, 0.1712, 0.6094], ["Ga", 0.4996, 0.503, 0.6099], ["Ga", 0.6791, 0.8345, 0.6096], ["Ga", 0.4991, 0.9913, 0.6122], ["Ga", 0.6652, 0.3291, 0.6102], ["Ga", 0.8315, 0.6606, 0.6111], ["Ga", 0.8291, 0.1625, 0.6095], ["N", 0.1685, 0.6724, 0.5972], ["N", 0.3372, 0.0012, 0.5968], ["N", 0.1681, 0.1652, 0.5961], ["N", 0.3311, 0.4993, 0.5936], ["N", 0.507, 0.8304, 0.5954], ["N", 0.5032, 0.3386, 0.5958], ["N", 0.6683, 0.6634, 0.5956], ["N", 0.8419, 0.0026, 0.5959], ["N", 0.6614, 0.1604, 0.5961], ["N", 0.8355, 0.4962, 0.5964], ["N", 0.0004, 0.8332, 0.5983], ["N", 0.0, 0.3364, 0.5969], ["Ga", 0.1638, 0.6676, 0.5532], ["Ga", 0.3341, 0.9995, 0.5543], ["Ga", 0.1662, 0.1631, 0.5529], ["Ga", 0.3351, 0.4998, 0.5509], ["Ga", 0.5039, 0.8363, 0.5526], ["Ga", 0.501, 0.3341, 0.5536], ["Ga", 0.6676, 0.6663, 0.5536], ["Ga", 0.8353, 0.0004, 0.5538], ["Ga", 0.6653, 0.1659, 0.5539], ["Ga", 0.8328, 0.4995, 0.5541], ["Ga", 0.9996, 0.8334, 0.555], ["Ga", 0.9973, 0.3339, 0.5531], ["N", 0.0, 0.5, 0.5397], ["N", 0.1667, 0.8333, 0.5397], ["N", 0.0, 0.0, 0.5397], ["N", 0.1667, 0.3333, 0.5397], ["N", 0.3333, 0.6667, 0.5397], ["N", 0.3333, 0.1667, 0.5397], ["N", 0.5, 0.5, 0.5397], ["N", 0.6667, 0.8333, 0.5397], ["N", 0.5, 0.0, 0.5397], ["N", 0.6667, 0.3333, 0.5397], ["N", 0.8333, 0.6667, 0.5397], ["N", 0.8333, 0.1667, 0.5397], ["Ga", 0.0, 0.5, 0.4971], ["Ga", 0.1667, 0.8333, 0.4971], ["Ga", 0.0, 0.0, 0.4971], ["Ga", 0.1667, 0.3333, 0.4971], ["Ga", 0.3333, 0.6667, 0.4971], ["Ga", 0.3333, 0.1667, 0.4971], ["Ga", 0.5, 0.5, 0.4971], ["Ga", 0.6667, 0.8333, 0.4971], ["Ga", 0.5, 0.0, 0.4971], ["Ga", 0.6667, 0.3333, 0.4971], ["Ga", 0.8333, 0.6667, 0.4971], ["Ga", 0.8333, 0.1667, 0.4971], ["N", 0.1667, 0.6667, 0.4832], ["N", 0.3333, 1.0, 0.4832], ["N", 0.1667, 0.1667, 0.4832], ["N", 0.3333, 0.5, 0.4832], ["N", 0.5, 0.8333, 0.4832], ["N", 0.5, 0.3333, 0.4832], ["N", 0.6667, 0.6667, 0.4832], ["N", 0.8333, 1.0, 0.4832], ["N", 0.6667, 0.1667, 0.4832], ["N", 0.8333, 0.5, 0.4832], ["N", 0.0, 0.8333, 0.4832], ["N", 1.0, 0.3333, 0.4832], ["Ga", 0.1667, 0.6667, 0.4407], ["Ga", 0.3333, 1.0, 0.4407], ["Ga", 0.1667, 0.1667, 0.4407], ["Ga", 0.3333, 0.5, 0.4407], ["Ga", 0.5, 0.8333, 0.4407], ["Ga", 0.5, 0.3333, 0.4407], ["Ga", 0.6667, 0.6667, 0.4407], ["Ga", 0.8333, 1.0, 0.4407], ["Ga", 0.6667, 0.1667, 0.4407], ["Ga", 0.8333, 0.5, 0.4407], ["Ga", 0.0, 0.8333, 0.4407], ["Ga", 1.0, 0.3333, 0.4407], ["N", 0.0, 0.5, 0.4267], ["N", 0.1667, 0.8333, 0.4267], ["N", 0.0, 0.0, 0.4267], ["N", 0.1667, 0.3333, 0.4267], ["N", 0.3333, 0.6667, 0.4267], ["N", 0.3333, 0.1667, 0.4267], ["N", 0.5, 0.5, 0.4267], ["N", 0.6667, 0.8333, 0.4267], ["N", 0.5, 0.0, 0.4267], ["N", 0.6667, 0.3333, 0.4267], ["N", 0.8333, 0.6667, 0.4267], ["N", 0.8333, 0.1667, 0.4267], ["Ga", 0.0, 0.5, 0.3842], ["Ga", 0.1667, 0.8333, 0.3842], ["Ga", 0.0, 0.0, 0.3842], ["Ga", 0.1667, 0.3333, 0.3842], ["Ga", 0.3333, 0.6667, 0.3842], ["Ga", 0.3333, 0.1667, 0.3842], ["Ga", 0.5, 0.5, 0.3842], ["Ga", 0.6667, 0.8333, 0.3842], ["Ga", 0.5, 0.0, 0.3842], ["Ga", 0.6667, 0.3333, 0.3842], ["Ga", 0.8333, 0.6667, 0.3842], ["Ga", 0.8333, 0.1667, 0.3842], ["N", 0.1667, 0.6667, 0.3703], ["N", 0.3333, 1.0, 0.3703], ["N", 0.1667, 0.1667, 0.3703], ["N", 0.3333, 0.5, 0.3703], ["N", 0.5, 0.8333, 0.3703], ["N", 0.5, 0.3333, 0.3703], ["N", 0.6667, 0.6667, 0.3703], ["N", 0.8333, 1.0, 0.3703], ["N", 0.6667, 0.1667, 0.3703], ["N", 0.8333, 0.5, 0.3703], ["N", 0.0, 0.8333, 0.3703], ["N", 1.0, 0.3333, 0.3703], ["H", 0.3333, 1.0, 0.3481], ["H", 0.1667, 0.1667, 0.3481], ["H", 0.3333, 0.5, 0.3481], ["H", 0.5, 0.8333, 0.3481], ["H", 0.6667, 0.6667, 0.3481], ["H", 0.6667, 0.1667, 0.3481], ["H", 0.8333, 0.5, 0.3481], ["H", 0.0, 0.8333, 0.3481], ["H", 1.0, 0.3333, 0.3481], ["Ga", 0.0021, 0.4987, 0.9989], ["Ga", 0.1642, 0.8284, 0.9982], ["Ga", 0.0013, 0.9983, 0.9998], ["Ga", 0.1609, 0.3267, 0.9974], ["Ga", 0.3383, 0.6711, 0.9987], ["Ga", 0.3361, 0.1688, 0.9991], ["Ga", 0.4995, 0.4994, 0.0079], ["Ga", 0.6698, 0.8323, 0.001], ["Ga", 0.502, 0.0042, 0.9996], ["Ga", 0.6751, 0.3378, 0.0005], ["Ga", 0.8356, 0.6668, 0.0026], ["Ga", 0.8291, 0.1626, 0.9994], ["N", 0.1696, 0.6661, 0.0132], ["N", 0.3312, 0.9987, 0.0124], ["N", 0.1697, 0.1673, 0.0131], ["N", 0.3295, 0.4969, 0.0126], ["N", 0.5039, 0.8374, 0.0135], ["N", 0.5029, 0.3331, 0.0141], ["N", 0.6668, 0.6649, 0.0156], ["N", 0.8354, 0.9989, 0.0142], ["N", 0.6672, 0.1677, 0.0144], ["N", 0.8385, 0.5014, 0.0148], ["N", 0.0029, 0.8345, 0.0144], ["N", 0.9982, 0.3305, 0.013], ["Ga", 0.1667, 0.6668, 0.0558], ["Ga", 0.3326, 0.9991, 0.0557], ["Ga", 0.1671, 0.167, 0.0559], ["Ga", 0.3302, 0.4994, 0.0566], ["Ga", 0.5004, 0.8342, 0.0561], ["Ga", 0.5004, 0.3312, 0.0573], ["Ga", 0.6683, 0.6682, 0.0581], ["Ga", 0.8342, 0.0005, 0.0564], ["Ga", 0.6671, 0.1663, 0.0565], ["Ga", 0.8346, 0.4998, 0.0568], ["Ga", 0.0016, 0.8345, 0.0566], ["Ga", 0.9995, 0.333, 0.0557], ["N", 0.0, 0.5, 0.0704], ["N", 0.1667, 0.8333, 0.0704], ["N", 0.0, 0.0, 0.0704], ["N", 0.1667, 0.3333, 0.0704], ["N", 0.3333, 0.6667, 0.0704], ["N", 0.3333, 0.1667, 0.0704], ["N", 0.5, 0.5, 0.0704], ["N", 0.6667, 0.8333, 0.0704], ["N", 0.5, 0.0, 0.0704], ["N", 0.6667, 0.3333, 0.0704], ["N", 0.8333, 0.6667, 0.0704], ["N", 0.8333, 0.1667, 0.0704], ["Ga", 0.0, 0.5, 0.1129], ["Ga", 0.1667, 0.8333, 0.1129], ["Ga", 0.0, 0.0, 0.1129], ["Ga", 0.1667, 0.3333, 0.1129], ["Ga", 0.3333, 0.6667, 0.1129], ["Ga", 0.3333, 0.1667, 0.1129], ["Ga", 0.5, 0.5, 0.1129], ["Ga", 0.6667, 0.8333, 0.1129], ["Ga", 0.5, 0.0, 0.1129], ["Ga", 0.6667, 0.3333, 0.1129], ["Ga", 0.8333, 0.6667, 0.1129], ["Ga", 0.8333, 0.1667, 0.1129], ["N", 0.1667, 0.6667, 0.1269], ["N", 0.3333, 1.0, 0.1269], ["N", 0.1667, 0.1667, 0.1269], ["N", 0.3333, 0.5, 0.1269], ["N", 0.5, 0.8333, 0.1269], ["N", 0.5, 0.3333, 0.1269], ["N", 0.6667, 0.6667, 0.1269], ["N", 0.8333, 1.0, 0.1269], ["N", 0.6667, 0.1667, 0.1269], ["N", 0.8333, 0.5, 0.1269], ["N", 0.0, 0.8333, 0.1269], ["N", 1.0, 0.3333, 0.1269], ["Ga", 0.1667, 0.6667, 0.1694], ["Ga", 0.3333, 1.0, 0.1694], ["Ga", 0.1667, 0.1667, 0.1694], ["Ga", 0.3333, 0.5, 0.1694], ["Ga", 0.5, 0.8333, 0.1694], ["Ga", 0.5, 0.3333, 0.1694], ["Ga", 0.6667, 0.6667, 0.1694], ["Ga", 0.8333, 1.0, 0.1694], ["Ga", 0.6667, 0.1667, 0.1694], ["Ga", 0.8333, 0.5, 0.1694], ["Ga", 0.0, 0.8333, 0.1694], ["Ga", 1.0, 0.3333, 0.1694], ["N", 0.0, 0.5, 0.1833], ["N", 0.1667, 0.8333, 0.1833], ["N", 0.0, 0.0, 0.1833], ["N", 0.1667, 0.3333, 0.1833], ["N", 0.3333, 0.6667, 0.1833], ["N", 0.3333, 0.1667, 0.1833], ["N", 0.5, 0.5, 0.1833], ["N", 0.6667, 0.8333, 0.1833], ["N", 0.5, 0.0, 0.1833], ["N", 0.6667, 0.3333, 0.1833], ["N", 0.8333, 0.6667, 0.1833], ["N", 0.8333, 0.1667, 0.1833], ["Ga", 0.0, 0.5, 0.2259], ["Ga", 0.1667, 0.8333, 0.2259], ["Ga", 0.0, 0.0, 0.2259], ["Ga", 0.1667, 0.3333, 0.2259], ["Ga", 0.3333, 0.6667, 0.2259], ["Ga", 0.3333, 0.1667, 0.2259], ["Ga", 0.5, 0.5, 0.2259], ["Ga", 0.6667, 0.8333, 0.2259], ["Ga", 0.5, 0.0, 0.2259], ["Ga", 0.6667, 0.3333, 0.2259], ["Ga", 0.8333, 0.6667, 0.2259], ["Ga", 0.8333, 0.1667, 0.2259], ["N", 0.1667, 0.6667, 0.2398], ["N", 0.3333, 1.0, 0.2398], ["N", 0.1667, 0.1667, 0.2398], ["N", 0.3333, 0.5, 0.2398], ["N", 0.5, 0.8333, 0.2398], ["N", 0.5, 0.3333, 0.2398], ["N", 0.6667, 0.6667, 0.2398], ["N", 0.8333, 1.0, 0.2398], ["N", 0.6667, 0.1667, 0.2398], ["N", 0.8333, 0.5, 0.2398], ["N", 0.0, 0.8333, 0.2398], ["N", 1.0, 0.3333, 0.2398], ["H", 0.3333, 1.0, 0.262], ["H", 0.1667, 0.1667, 0.262], ["H", 0.3333, 0.5, 0.262], ["H", 0.5, 0.8333, 0.262], ["H", 0.6667, 0.6667, 0.262], ["H", 0.6667, 0.1667, 0.262], ["H", 0.8333, 0.5, 0.262], ["H", 0.0, 0.8333, 0.262], ["H", 1.0, 0.3333, 0.262], ["O", 0.6004, 0.2939, 0.8976], ["O", 0.009, 0.007, 0.9595], ["Pr", 0.0975, 0.7632, 0.8371], ["Pr", 0.9872, 0.1965, 0.6826], ["O", 0.3941, 0.7728, 0.7121], ["Pr", 0.3938, 0.6955, 0.8549], ["O", 0.0552, 0.5914, 0.901], ["Zr", 0.5405, 0.225, 0.7408], ["O", 0.2592, 0.4502, 0.8792], ["O", 0.6065, 0.1363, 0.8183], ["O", 0.6592, 0.1343, 0.7358], ["Zr", 0.8228, 0.4697, 0.6748], ["O", 0.7139, 0.3908, 0.7625], ["O", 0.2045, 0.893, 0.7979], ["O", 0.1243, 0.8903, 0.7088], ["O", 0.8077, 0.9394, 0.911], ["O", 0.207, 0.2027, 0.7014], ["O", 0.3427, 0.1924, 0.6486], ["O", 0.9733, 0.8221, 0.9084], ["Zr", 0.4153, 0.976, 0.7996], ["O", 0.4946, 0.5764, 0.8333], ["O", 0.8364, 0.6694, 0.9631], ["O", 0.1387, 0.8114, 0.9577], ["O", 0.9247, 0.6043, 0.7081], ["O", 0.4295, 0.1395, 0.777], ["Pr", 0.8576, 0.8143, 0.684], ["O", 0.68, 0.3406, 0.9609], ["Pr", 0.1621, 0.7113, 0.6914], ["Pr", 0.4007, 0.3397, 0.8041], ["Zr", 0.9158, 0.9133, 0.8753], ["O", 0.9145, 0.0665, 0.8514], ["O", 0.8683, 0.3255, 0.693], ["O", 0.7982, 0.4771, 0.8474], ["Pr", 0.6736, 0.5829, 0.744], ["O", 0.594, 0.7244, 0.7687], ["O", 0.4608, 0.2666, 0.8454], ["O", 0.1866, 0.8712, 0.6529], ["Zr", 0.5298, 0.1999, 0.9378], ["Zr", 0.3387, 0.6573, 0.7487], ["O", 0.7886, 0.5662, 0.9109], ["O", 0.4181, 0.1261, 0.7024], ["O", 0.393, 0.047, 0.9036], ["Zr", 0.7965, 0.4726, 0.8041], ["O", 0.9619, 0.3197, 0.8476], ["Pr", 0.6366, 0.1122, 0.6818], ["Pr", 0.5399, 0.8656, 0.9308], ["O", 0.7046, 0.8257, 0.6483], ["O", 0.8726, 0.8793, 0.7937], ["Pr", 0.2066, 0.5242, 0.9261], ["Zr", 0.0966, 0.2671, 0.8714], ["Pr", 0.6146, 0.5076, 0.874], ["Zr", 0.7607, 0.7428, 0.9309], ["Zr", 0.6698, 0.7303, 0.8112], ["O", 0.3127, 0.4906, 0.7191], ["Zr", 0.2174, 0.3046, 0.7417], ["Zr", 0.2288, 0.047, 0.6793], ["Pr", 0.7679, 0.9763, 0.7511], ["O", 0.9316, 0.4014, 0.7916], ["Zr", 0.4978, 0.1239, 0.8654], ["O", 0.9449, 0.6606, 0.7945], ["Pr", 0.8476, 0.3784, 0.8877], ["O", 0.1323, 0.306, 0.9575], ["O", 0.0709, 0.9575, 0.8442], ["O", 0.6696, 0.8003, 0.962], ["O", 0.6572, 0.3181, 0.6501], ["O", 0.0079, 0.5097, 0.9587], ["O", 0.1491, 0.1301, 0.7742], ["O", 0.8897, 0.1333, 0.7971], ["O", 0.7899, 0.9992, 0.7013], ["O", 0.1856, 0.6015, 0.8269], ["O", 0.992, 0.2917, 0.9062], ["Pr", 0.9176, 0.3998, 0.7404], ["O", 0.3695, 0.9253, 0.8439], ["O", 0.0872, 0.1136, 0.8985], ["O", 0.362, 0.6826, 0.9595], ["O", 0.2401, 0.4456, 0.7768], ["O", 0.1484, 0.623, 0.7418], ["O", 0.4484, 0.5153, 0.6471], ["O", 0.8217, 0.6308, 0.6507], ["O", 0.8102, 0.1303, 0.9597], ["O", 0.653, 0.3874, 0.7065], ["O", 0.5899, 0.6539, 0.9074], ["O", 0.8566, 0.8248, 0.7356], ["O", 0.7793, 0.7452, 0.852], ["Pr", 0.5031, 0.7225, 0.6739], ["Zr", 0.7558, 0.097, 0.8328], ["O", 0.0339, 0.0218, 0.6544], ["O", 0.4886, 0.9357, 0.6501], ["O", 0.6311, 0.886, 0.827], ["O", 0.3633, 0.1885, 0.9583], ["Zr", 0.974, 0.6431, 0.9349], ["Pr", 0.0577, 0.8513, 0.7586], ["Pr", 0.4593, 0.3801, 0.6846], ["O", 0.8224, 0.1555, 0.6482], ["O", 0.6817, 0.1249, 0.8726], ["O", 0.4354, 0.3535, 0.7466], ["O", 0.6486, 0.5334, 0.798], ["Pr", 0.1861, 0.0025, 0.9279], ["O", 0.0134, 0.2458, 0.7342], ["O", 0.5061, 0.0267, 0.959], ["O", 0.0178, 0.5306, 0.6522], ["Zr", 0.0237, 0.0624, 0.8104], ["Zr", 0.094, 0.4113, 0.811], ["Zr", 0.961, 0.1377, 0.9364], ["O", 0.1672, 0.2736, 0.8271], ["O", 0.6203, 0.6356, 0.6988], ["O", 0.3703, 0.7372, 0.9001], ["O", 0.416, 0.8304, 0.7755]]}, "structure_after_r2scan": {"lattice_angstrom": [[9.567, 5.524, 0.0], [-9.567, 5.524, 0.0], [0.0, 0.0, 45.991]], "sites_fractional": [["Ga", 0.9994, 0.5049, 0.6132], ["Ga", 0.1699, 0.8434, 0.613], ["Ga", 0.9978, 0.9996, 0.6144], ["Ga", 0.1634, 0.3307, 0.6023], ["Ga", 0.3347, 0.6671, 0.6028], ["Ga", 0.3383, 0.1739, 0.6111], ["Ga", 0.4955, 0.5071, 0.6117], ["Ga", 0.6774, 0.8346, 0.61], ["Ga", 0.4982, 0.9921, 0.6123], ["Ga", 0.6625, 0.3288, 0.6095], ["Ga", 0.8282, 0.6605, 0.6112], ["Ga", 0.825, 0.162, 0.6102], ["N", 0.168, 0.6724, 0.5978], ["N", 0.3367, 0.0046, 0.5972], ["N", 0.1647, 0.1637, 0.5966], ["N", 0.3282, 0.4979, 0.5936], ["N", 0.5052, 0.8304, 0.5956], ["N", 0.5, 0.3414, 0.5966], ["N", 0.6651, 0.6628, 0.5957], ["N", 0.8396, 0.0035, 0.5958], ["N", 0.659, 0.1605, 0.5955], ["N", 0.8334, 0.4968, 0.5963], ["N", 0.9978, 0.833, 0.5984], ["N", 0.9976, 0.3363, 0.5974], ["Ga", 0.1645, 0.6677, 0.5539], ["Ga", 0.3344, 0.0006, 0.5547], ["Ga", 0.1659, 0.1631, 0.5535], ["Ga", 0.3347, 0.4999, 0.5515], ["Ga", 0.5032, 0.8356, 0.5531], ["Ga", 0.5003, 0.3348, 0.5543], ["Ga", 0.6668, 0.6659, 0.5539], ["Ga", 0.8351, 0.0005, 0.5541], ["Ga", 0.6649, 0.1656, 0.5538], ["Ga", 0.8328, 0.4997, 0.5542], ["Ga", 0.9991, 0.8334, 0.5552], ["Ga", 0.9971, 0.3339, 0.5537], ["N", 0.0, 0.5, 0.5397], ["N", 0.1667, 0.8333, 0.5397], ["N", 0.0, 0.0, 0.5397], ["N", 0.1667, 0.3333, 0.5397], ["N", 0.3333, 0.6667, 0.5397], ["N", 0.3333, 0.1667, 0.5397], ["N", 0.5, 0.5, 0.5397], ["N", 0.6667, 0.8333, 0.5397], ["N", 0.5, 0.0, 0.5397], ["N", 0.6667, 0.3333, 0.5397], ["N", 0.8333, 0.6667, 0.5397], ["N", 0.8333, 0.1667, 0.5397], ["Ga", 0.0, 0.5, 0.4971], ["Ga", 0.1667, 0.8333, 0.4971], ["Ga", 0.0, 0.0, 0.4971], ["Ga", 0.1667, 0.3333, 0.4971], ["Ga", 0.3333, 0.6667, 0.4971], ["Ga", 0.3333, 0.1667, 0.4971], ["Ga", 0.5, 0.5, 0.4971], ["Ga", 0.6667, 0.8333, 0.4971], ["Ga", 0.5, 0.0, 0.4971], ["Ga", 0.6667, 0.3333, 0.4971], ["Ga", 0.8333, 0.6667, 0.4971], ["Ga", 0.8333, 0.1667, 0.4971], ["N", 0.1667, 0.6667, 0.4832], ["N", 0.3333, 1.0, 0.4832], ["N", 0.1667, 0.1667, 0.4832], ["N", 0.3333, 0.5, 0.4832], ["N", 0.5, 0.8333, 0.4832], ["N", 0.5, 0.3333, 0.4832], ["N", 0.6667, 0.6667, 0.4832], ["N", 0.8333, 1.0, 0.4832], ["N", 0.6667, 0.1667, 0.4832], ["N", 0.8333, 0.5, 0.4832], ["N", 0.0, 0.8333, 0.4832], ["N", 1.0, 0.3333, 0.4832], ["Ga", 0.1667, 0.6667, 0.4407], ["Ga", 0.3333, 1.0, 0.4407], ["Ga", 0.1667, 0.1667, 0.4407], ["Ga", 0.3333, 0.5, 0.4407], ["Ga", 0.5, 0.8333, 0.4407], ["Ga", 0.5, 0.3333, 0.4407], ["Ga", 0.6667, 0.6667, 0.4407], ["Ga", 0.8333, 1.0, 0.4407], ["Ga", 0.6667, 0.1667, 0.4407], ["Ga", 0.8333, 0.5, 0.4407], ["Ga", 0.0, 0.8333, 0.4407], ["Ga", 1.0, 0.3333, 0.4407], ["N", 0.0, 0.5, 0.4267], ["N", 0.1667, 0.8333, 0.4267], ["N", 0.0, 0.0, 0.4267], ["N", 0.1667, 0.3333, 0.4267], ["N", 0.3333, 0.6667, 0.4267], ["N", 0.3333, 0.1667, 0.4267], ["N", 0.5, 0.5, 0.4267], ["N", 0.6667, 0.8333, 0.4267], ["N", 0.5, 0.0, 0.4267], ["N", 0.6667, 0.3333, 0.4267], ["N", 0.8333, 0.6667, 0.4267], ["N", 0.8333, 0.1667, 0.4267], ["Ga", 0.0, 0.5, 0.3842], ["Ga", 0.1667, 0.8333, 0.3842], ["Ga", 0.0, 0.0, 0.3842], ["Ga", 0.1667, 0.3333, 0.3842], ["Ga", 0.3333, 0.6667, 0.3842], ["Ga", 0.3333, 0.1667, 0.3842], ["Ga", 0.5, 0.5, 0.3842], ["Ga", 0.6667, 0.8333, 0.3842], ["Ga", 0.5, 0.0, 0.3842], ["Ga", 0.6667, 0.3333, 0.3842], ["Ga", 0.8333, 0.6667, 0.3842], ["Ga", 0.8333, 0.1667, 0.3842], ["N", 0.1667, 0.6667, 0.3703], ["N", 0.3333, 1.0, 0.3703], ["N", 0.1667, 0.1667, 0.3703], ["N", 0.3333, 0.5, 0.3703], ["N", 0.5, 0.8333, 0.3703], ["N", 0.5, 0.3333, 0.3703], ["N", 0.6667, 0.6667, 0.3703], ["N", 0.8333, 1.0, 0.3703], ["N", 0.6667, 0.1667, 0.3703], ["N", 0.8333, 0.5, 0.3703], ["N", 0.0, 0.8333, 0.3703], ["N", 1.0, 0.3333, 0.3703], ["H", 0.3333, 1.0, 0.3481], ["H", 0.1667, 0.1667, 0.3481], ["H", 0.3333, 0.5, 0.3481], ["H", 0.5, 0.8333, 0.3481], ["H", 0.6667, 0.6667, 0.3481], ["H", 0.6667, 0.1667, 0.3481], ["H", 0.8333, 0.5, 0.3481], ["H", 0.0, 0.8333, 0.3481], ["H", 1.0, 0.3333, 0.3481], ["Ga", 0.0013, 0.4997, 0.9986], ["Ga", 0.1633, 0.8292, 0.9977], ["Ga", 0.0003, 0.999, 0.9998], ["Ga", 0.1598, 0.3275, 0.997], ["Ga", 0.3368, 0.6707, 0.9983], ["Ga", 0.3343, 0.1682, 0.999], ["Ga", 0.4993, 0.5001, 0.0072], ["Ga", 0.6686, 0.8319, 0.0008], ["Ga", 0.5016, 0.0038, 0.9988], ["Ga", 0.673, 0.337, 0.0002], ["Ga", 0.8348, 0.6669, 0.0024], ["Ga", 0.828, 0.1626, 0.9999], ["N", 0.1688, 0.6671, 0.0131], ["N", 0.3311, 0.9987, 0.0124], ["N", 0.169, 0.1682, 0.0132], ["N", 0.329, 0.4971, 0.0126], ["N", 0.5028, 0.8373, 0.0134], ["N", 0.5014, 0.3332, 0.014], ["N", 0.6665, 0.6649, 0.0158], ["N", 0.8342, 0.9985, 0.0144], ["N", 0.6656, 0.1675, 0.0144], ["N", 0.8371, 0.5009, 0.0146], ["N", 0.0022, 0.8349, 0.0143], ["N", 0.9975, 0.3314, 0.0131], ["Ga", 0.1666, 0.6671, 0.0555], ["Ga", 0.3326, 0.999, 0.0553], ["Ga", 0.167, 0.1673, 0.0557], ["Ga", 0.33, 0.4994, 0.0563], ["Ga", 0.5002, 0.8344, 0.0558], ["Ga", 0.5002, 0.3314, 0.0569], ["Ga", 0.6682, 0.6681, 0.0578], ["Ga", 0.8339, 0.0003, 0.0563], ["Ga", 0.6666, 0.1662, 0.0563], ["Ga", 0.8344, 0.4997, 0.0565], ["Ga", 0.0016, 0.8346, 0.0563], ["Ga", 0.9994, 0.3332, 0.0556], ["N", 0.0, 0.5, 0.0704], ["N", 0.1667, 0.8333, 0.0704], ["N", 0.0, 0.0, 0.0704], ["N", 0.1667, 0.3333, 0.0704], ["N", 0.3333, 0.6667, 0.0704], ["N", 0.3333, 0.1667, 0.0704], ["N", 0.5, 0.5, 0.0704], ["N", 0.6667, 0.8333, 0.0704], ["N", 0.5, 0.0, 0.0704], ["N", 0.6667, 0.3333, 0.0704], ["N", 0.8333, 0.6667, 0.0704], ["N", 0.8333, 0.1667, 0.0704], ["Ga", 0.0, 0.5, 0.1129], ["Ga", 0.1667, 0.8333, 0.1129], ["Ga", 0.0, 0.0, 0.1129], ["Ga", 0.1667, 0.3333, 0.1129], ["Ga", 0.3333, 0.6667, 0.1129], ["Ga", 0.3333, 0.1667, 0.1129], ["Ga", 0.5, 0.5, 0.1129], ["Ga", 0.6667, 0.8333, 0.1129], ["Ga", 0.5, 0.0, 0.1129], ["Ga", 0.6667, 0.3333, 0.1129], ["Ga", 0.8333, 0.6667, 0.1129], ["Ga", 0.8333, 0.1667, 0.1129], ["N", 0.1667, 0.6667, 0.1269], ["N", 0.3333, 1.0, 0.1269], ["N", 0.1667, 0.1667, 0.1269], ["N", 0.3333, 0.5, 0.1269], ["N", 0.5, 0.8333, 0.1269], ["N", 0.5, 0.3333, 0.1269], ["N", 0.6667, 0.6667, 0.1269], ["N", 0.8333, 1.0, 0.1269], ["N", 0.6667, 0.1667, 0.1269], ["N", 0.8333, 0.5, 0.1269], ["N", 0.0, 0.8333, 0.1269], ["N", 1.0, 0.3333, 0.1269], ["Ga", 0.1667, 0.6667, 0.1694], ["Ga", 0.3333, 1.0, 0.1694], ["Ga", 0.1667, 0.1667, 0.1694], ["Ga", 0.3333, 0.5, 0.1694], ["Ga", 0.5, 0.8333, 0.1694], ["Ga", 0.5, 0.3333, 0.1694], ["Ga", 0.6667, 0.6667, 0.1694], ["Ga", 0.8333, 1.0, 0.1694], ["Ga", 0.6667, 0.1667, 0.1694], ["Ga", 0.8333, 0.5, 0.1694], ["Ga", 0.0, 0.8333, 0.1694], ["Ga", 1.0, 0.3333, 0.1694], ["N", 0.0, 0.5, 0.1833], ["N", 0.1667, 0.8333, 0.1833], ["N", 0.0, 0.0, 0.1833], ["N", 0.1667, 0.3333, 0.1833], ["N", 0.3333, 0.6667, 0.1833], ["N", 0.3333, 0.1667, 0.1833], ["N", 0.5, 0.5, 0.1833], ["N", 0.6667, 0.8333, 0.1833], ["N", 0.5, 0.0, 0.1833], ["N", 0.6667, 0.3333, 0.1833], ["N", 0.8333, 0.6667, 0.1833], ["N", 0.8333, 0.1667, 0.1833], ["Ga", 0.0, 0.5, 0.2259], ["Ga", 0.1667, 0.8333, 0.2259], ["Ga", 0.0, 0.0, 0.2259], ["Ga", 0.1667, 0.3333, 0.2259], ["Ga", 0.3333, 0.6667, 0.2259], ["Ga", 0.3333, 0.1667, 0.2259], ["Ga", 0.5, 0.5, 0.2259], ["Ga", 0.6667, 0.8333, 0.2259], ["Ga", 0.5, 0.0, 0.2259], ["Ga", 0.6667, 0.3333, 0.2259], ["Ga", 0.8333, 0.6667, 0.2259], ["Ga", 0.8333, 0.1667, 0.2259], ["N", 0.1667, 0.6667, 0.2398], ["N", 0.3333, 1.0, 0.2398], ["N", 0.1667, 0.1667, 0.2398], ["N", 0.3333, 0.5, 0.2398], ["N", 0.5, 0.8333, 0.2398], ["N", 0.5, 0.3333, 0.2398], ["N", 0.6667, 0.6667, 0.2398], ["N", 0.8333, 1.0, 0.2398], ["N", 0.6667, 0.1667, 0.2398], ["N", 0.8333, 0.5, 0.2398], ["N", 0.0, 0.8333, 0.2398], ["N", 1.0, 0.3333, 0.2398], ["H", 0.3333, 1.0, 0.262], ["H", 0.1667, 0.1667, 0.262], ["H", 0.3333, 0.5, 0.262], ["H", 0.5, 0.8333, 0.262], ["H", 0.6667, 0.6667, 0.262], ["H", 0.6667, 0.1667, 0.262], ["H", 0.8333, 0.5, 0.262], ["H", 0.0, 0.8333, 0.262], ["H", 1.0, 0.3333, 0.262], ["O", 0.5891, 0.2919, 0.897], ["O", 0.0083, 0.0121, 0.9599], ["Pr", 0.0616, 0.7482, 0.8353], ["Pr", 0.9475, 0.1656, 0.6848], ["O", 0.3555, 0.7585, 0.71], ["Pr", 0.3686, 0.6893, 0.8535], ["O", 0.0448, 0.5875, 0.9003], ["Zr", 0.516, 0.223, 0.741], ["O", 0.2423, 0.4475, 0.879], ["O", 0.5835, 0.1211, 0.8196], ["O", 0.6433, 0.1422, 0.7357], ["Zr", 0.8005, 0.4627, 0.6752], ["O", 0.6919, 0.3905, 0.7611], ["O", 0.1766, 0.892, 0.7961], ["O", 0.0967, 0.8827, 0.7064], ["O", 0.7968, 0.9336, 0.9119], ["O", 0.1845, 0.2018, 0.7017], ["O", 0.334, 0.2031, 0.6499], ["O", 0.9668, 0.82, 0.9086], ["Zr", 0.3859, 0.9685, 0.7995], ["O", 0.4825, 0.5744, 0.8354], ["O", 0.8321, 0.6673, 0.9632], ["O", 0.1353, 0.8161, 0.9575], ["O", 0.8944, 0.5985, 0.7091], ["O", 0.4163, 0.1444, 0.7789], ["Pr", 0.8463, 0.8009, 0.6852], ["O", 0.6683, 0.3344, 0.9608], ["Pr", 0.1386, 0.7061, 0.6892], ["Pr", 0.3786, 0.3346, 0.8047], ["Zr", 0.9075, 0.9121, 0.8758], ["O", 0.9023, 0.0616, 0.8515], ["O", 0.8512, 0.3209, 0.6922], ["O", 0.7905, 0.4809, 0.8472], ["Pr", 0.6541, 0.5806, 0.7458], ["O", 0.5916, 0.7309, 0.7713], ["O", 0.4494, 0.2651, 0.8456], ["O", 0.1847, 0.8774, 0.6524], ["Zr", 0.5216, 0.1928, 0.9371], ["Zr", 0.3001, 0.6492, 0.7478], ["O", 0.7815, 0.5627, 0.9113], ["O", 0.3935, 0.1151, 0.7038], ["O", 0.3807, 0.0441, 0.9036], ["Zr", 0.7667, 0.4545, 0.8043], ["O", 0.9384, 0.3096, 0.8478], ["Pr", 0.6143, 0.1209, 0.6825], ["Pr", 0.5337, 0.8558, 0.9302], ["O", 0.7115, 0.8286, 0.6479], ["O", 0.8654, 0.8716, 0.7952], ["Pr", 0.1968, 0.5236, 0.925], ["Zr", 0.08, 0.2651, 0.8715], ["Pr", 0.6008, 0.5024, 0.8738], ["Zr", 0.7514, 0.7347, 0.9306], ["Zr", 0.6575, 0.7258, 0.8135], ["O", 0.2881, 0.4855, 0.7196], ["Zr", 0.1903, 0.2986, 0.7426], ["Zr", 0.2138, 0.0485, 0.6796], ["Pr", 0.7559, 0.9641, 0.7535], ["O", 0.8973, 0.3793, 0.7918], ["Zr", 0.4824, 0.1183, 0.8648], ["O", 0.9175, 0.6396, 0.7935], ["Pr", 0.8345, 0.3775, 0.8872], ["O", 0.1285, 0.3096, 0.9573], ["O", 0.0635, 0.9586, 0.8455], ["O", 0.6618, 0.7925, 0.9623], ["O", 0.6501, 0.3102, 0.6489], ["O", 0.0071, 0.5146, 0.9588], ["O", 0.1507, 0.1554, 0.7769], ["O", 0.8702, 0.1183, 0.7976], ["O", 0.7404, 0.9698, 0.7014], ["O", 0.1541, 0.5912, 0.8273], ["O", 0.978, 0.2902, 0.9068], ["Pr", 0.8854, 0.3836, 0.7405], ["O", 0.3424, 0.9144, 0.8431], ["O", 0.0766, 0.114, 0.8989], ["O", 0.3558, 0.6777, 0.9593], ["O", 0.2098, 0.4503, 0.7755], ["O", 0.1123, 0.626, 0.7421], ["O", 0.4385, 0.5376, 0.6476], ["O", 0.8133, 0.6271, 0.6505], ["O", 0.8066, 0.129, 0.9607], ["O", 0.6247, 0.3742, 0.7041], ["O", 0.577, 0.6433, 0.909], ["O", 0.8432, 0.8186, 0.7367], ["O", 0.7748, 0.7384, 0.8532], ["Pr", 0.5169, 0.7533, 0.6762], ["Zr", 0.7395, 0.0897, 0.8337], ["O", 0.0199, 0.0178, 0.6552], ["O", 0.4842, 0.9355, 0.6502], ["O", 0.6158, 0.8764, 0.8297], ["O", 0.3558, 0.1808, 0.9583], ["Zr", 0.9703, 0.6451, 0.9341], ["Pr", 0.0324, 0.8059, 0.7561], ["Pr", 0.4284, 0.3924, 0.6875], ["O", 0.8041, 0.1504, 0.6484], ["O", 0.6662, 0.1197, 0.8734], ["O", 0.4168, 0.3557, 0.7455], ["O", 0.6254, 0.5231, 0.7993], ["Pr", 0.1775, 0.004, 0.9275], ["O", 0.9814, 0.2259, 0.7355], ["O", 0.5055, 0.022, 0.9583], ["O", 0.0066, 0.5312, 0.6528], ["Zr", 0.0127, 0.0555, 0.8108], ["Zr", 0.067, 0.402, 0.8109], ["Zr", 0.9556, 0.1392, 0.9366], ["O", 0.1509, 0.2763, 0.8276], ["O", 0.6059, 0.6313, 0.7], ["O", 0.3617, 0.7335, 0.8995], ["O", 0.3869, 0.8217, 0.7748]]}, "definitions": "The barrier for holes is the channel's valence edge less the insulator's, and that for electrons is the insulator's conduction edge less the channel's. By our own rule, the glass's valence edge passes over one filled level for every 20 anions, which in oxides usually puts it 0.2 to 0.7 eV under the highest, and with nitrogen can put it further. Its conduction edge passes over up to as many empty levels that are spread over fewer than ten atoms.", "run_times": ["r²SCAN and HSE06 on the channel's crystal in our DFT code (4 atoms): 11 s on 16 vCPUs (Intel Xeon).", "melt, quench and vibrations of the glass with PET-MAD, 6 runs (99 atoms): 1,091 to 2,233 s each on 4 vCPUs (AMD EPYC, Intel Xeon).", "r²SCAN relaxation of the glass in our DFT code, 6 runs (99 atoms): 152 to 2,165 s each on 16 vCPUs (AMD EPYC, Intel Xeon).", "levels of the glass in our DFT code, once with HSE06 and twice with dielectric-dependent PBE0, 6 runs (99 atoms): 219 to 411 s each on 16 vCPUs (AMD EPYC, Intel Xeon).", "melt and quench of the insulator on the channel with PET-MAD, 10 runs (276 atoms): 781 to 1,688 s each on 16 vCPUs (AMD EPYC, Intel Xeon).", "r²SCAN relaxation of the stack in our DFT code, 10 runs (366 atoms): 425 to 1,425 s each on 16 vCPUs (Intel Xeon)."]}